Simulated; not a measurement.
{"formula": "BiRhSe", "space_group": "P2_13", "property": "vacancy", "of": {"defect": "Bi vacancy", "charge": 0}, "method": {"name": "r²SCAN supercell, relaxed in a fixed cell", "program": "dft", "known_error": "In 25 pure metals the vacancy's energy was 0.3 eV from the measured one on average and up to 1.1 eV off, and five vacancies other than O's in compounds with a gap were 0.2 to 1.1 eV too low; no alloy or metallic compound was checked, and of magnetic compounds only two oxides, whose O vacancies were 0.3 and 0.9 eV too high."}, "notes": ["It is in a supercell of 72 atoms that repeats every 11.0 Å.", "In the compound the chemical potential of Bi is at most its element's, and wherever it is lower, the vacancy costs less by as much.", "Only the neutral defect was calculated, though in a crystal with a gap a charged one may cost less.", "The values leave out spin–orbit coupling.", "The remaining notes are on the crystal's structure and ground state.", "Without spin–orbit coupling, the gap in r²SCAN of a compound of Pb, Bi or Po can be far wider than the real one, as it is in PbTe and Bi₂Te₃.", "With spin–orbit coupling a gap in r²SCAN is usually too narrow, so it needn't be nearer the real one than the gap without."], "values": {"formation_energy_with_its_atom_put_in_its_element_eV": 3.25, "the_same_with_no_atom_moved_eV": 3.53, "element_as": "rhombohedral Bi (space group R-3m)", "change_of_net_moment_muB": 1.0}, "structure": {"cell": {"a": 6.34}, "sites": [["Bi", "4a", 0.371, 0.371, 0.371], ["Rh", "4a", 0.0125, 0.0125, 0.0125], ["Se", "4a", 0.622, 0.622, 0.622]], "relaxed_in": "r²SCAN", "starting_structure": "a calculated one from the Materials Project"}, "ground_state": {"method": "r²SCAN", "program": "dft", "energy_above_hull_meV_per_atom": 0, "magnetic_order": "none"}, "notes_on_the_results": {"notes": ["Relaxing moves the nearest atoms: 3 Rh by 0.11 Å outwards; 1 Se by 0.23 Å inwards.", "The crystal's gap in r²SCAN is 0.44 eV, and the vacancy leaves 1.0 electrons in it, about 0.2 eV above the valence band, and 1.0 empty states in it, about 0.3 eV above the valence band.", "A learned potential (PET-OMat) gave DFT its first guess, and found no other low minimum by pushing the atoms around this vacancy."]}, "run_times": {"this_property": ["The learned potential PET-OMat, relaxations of a supercell with a vacancy (71 atoms, 1 defect position): 30 s on 16 vCPUs (Intel Xeon).", "r²SCAN relaxation in a fixed cell, 3 runs (9 k-points, 4 steps): from 91 s (71 atoms) to 3.4 min (71 atoms, spin-polarised) on 16 vCPUs (Intel Xeon), summing to 6.8 min.", "r²SCAN single point, 4 runs (71 atoms, spin-polarised): from 70 s (9 k-points) to 7.8 min (30 k-points) on 16 vCPUs, summing to 14 min.", "r²SCAN single point, 2 runs (12 atoms): 26 s (54 k-points) and 52 s (180 k-points) on 4 vCPUs (Intel Xeon).", "Together these used 5.8 vCPU-hours.", "Its runs, timed or not, include those on the perfect crystal, but not any shared ones behind its element's energy."]}}